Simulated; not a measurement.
{"guest": "C", "face": "RuAl(110)", "about": "C in place of Ru, from the face inwards. That bears on whether it gathers at the face of a growing film of RuAl, or is buried in it. The face was cut from the crystal with a = 2.99 Å, with Al and Ru outermost. In r²SCAN+rVV10 a thinner clean slab has a lower magnetic state, which isn't used.", "method": "Plane-wave PAW DFT in VASP 6.6.1, with its usual datasets at 450 eV. rev-vdW-DF2 made the structures, from the proposals of the learned potential PET-MAD. RPBE, BEEF-vdW and r²SCAN+rVV10 are single points on those, with all lengths scaled to each one's own lattice. The face is an ideal one, in a small cell with no other defect, and energies are electronic unless they say otherwise. The slab is Al36Ru36, 10.6 Å thick with its lowest 24 atoms held, in a cell of 0.76 nm² by 24.1 Å. Its k-mesh is 3×3 for structures and 4×4 shifted for energies, which are extrapolated from a Gaussian smearing of 0.2 eV, and have a dipole correction. The slab's runs have no spin, and each state was tested for a magnet from one start in rev-vdW-DF2. Against rev-vdW-DF2's, lengths are +1.0% in RPBE, +0.6% in BEEF-vdW, -0.4% in r²SCAN+rVV10. The guest is counted from CH4 less 2 H2, in the gas, and the atom that it replaces from solid Ru, which needn't be in equilibrium with this compound.", "search": "One Ru atom was replaced in each of 3 of its planes. At each site, PET-MAD relaxed 32 starts up to 1.5 Å off the site, and DFT the lowest one or two that stayed within 2.4 Å of it and left the other atoms on theirs. Any structure in which whole planes of the film had slid was set aside, even if lower, since these values are for the unfaulted film. The guest may be lower between the atoms, on top of the face, or where a neighbour has filled the site, none of which is sought here, and nor is any barrier.", "known_errors": ["Our check against measurements, mostly quoted ones, had only lone atoms in pure metals, with no halogen and only two on a lattice site. It added the interstitials' zero-point energies. For the deepest H's energy against the enthalpy of solution in the bulk, in 14 cases (H), rev-vdW-DF2 was off by a mean 0.11 eV (24% of their mean size), and by 21% in the changes between them, which met our mark. The first figure is 42% in RPBE, 52% in BEEF-vdW and 23% in r²SCAN+rVV10. For the face's state against the deepest, beside the enthalpy of segregation, in 15 cases (C, S, Si and H), rev-vdW-DF2 was off by a mean 0.29 eV (23% of their mean size), and by 56% in the changes between them, which missed our mark. The first figure is 25% in RPBE, 25% in BEEF-vdW and 30% in r²SCAN+rVV10. Those on a lattice site were off by 0.70 eV (50%) and 0.75 eV (79%), against measurements that we had marked beforehand as weak.", "In random samples, the differences between a case's states and tops moved by a mean 0.01 eV (1% of their mean size) and at most 0.10 eV, in 174 cases, with two more k-points each way in rev-vdW-DF2. Lone atoms' formation energies then moved by a mean 0.01 eV (1% of their mean size) and at most 0.14 eV, in 171 cases. The Bader charges' grid wasn't tested.", "Our DFT code, a second code with its own datasets, differed on the energies between states and tops by a mean 0.02 eV (1% of their mean size) and at most 0.14 eV, in 122 cases, and in r²SCAN+rVV10 by a mean 0.02 eV (1% of their mean size) and at most 0.15 eV, in 122 cases. It didn't repeat the formation energies.", "On lattice sites, a larger slab moved those differences in rev-vdW-DF2 by a mean 0.11 eV (13% of their mean size) and at most 0.53 eV, in 18 cases, and the formation energies by a mean 0.09 eV (5% of their mean size) and at most 0.59 eV, in 20 cases.", "Between the atoms, a larger slab moved those differences in rev-vdW-DF2 by a mean 0.08 eV (4% of their mean size) and at most 0.37 eV, in 9 cases, and the formation energies by a mean 0.05 eV (4% of their mean size) and at most 0.20 eV, in 9 cases.", "With three times the starts, on the same potential, 1 of 119 states and 1 of 15 tops were new or over 0.05 eV lower."], "sites": [{"site_under_the_outermost_atoms_Å": 0.0, "the_guest_lies": "beside or over the vacancy, rather than in it", "formation_energy_eV": {"rev-vdW-DF2": 2.17, "RPBE": 2.76, "BEEF-vdW": 2.66, "r²SCAN+rVV10": 2.62, "range": "0.59 eV, 23% of their mean size", "signs": "agree"}, "energy_over_that_at_4.2_Å_eV": {"rev-vdW-DF2": -1.73, "RPBE": -1.47, "BEEF-vdW": -1.6, "r²SCAN+rVV10": -1.72, "range": "0.26 eV, 16% of their mean size", "signs": "agree"}, "in_rev-vdW-DF2": {"move_off_the_site_Å": 2.13, "height_over_the_clean_face's_outermost_atoms_Å": -0.87, "nearest_neighbours_Å": {"Ru": [1.92, 1.96, 2.09], "Al": [2.0, 2.01]}, "bader_charge_e": -1.38, "largest_move_of_a_film_atom_Å": 0.75, "it_and_its_neighbours_Å": "C 0.00 0.00 -0.87; Ru 0.49 1.67 -0.06; Ru -0.29 -1.64 -1.91; Al 1.33 0.41 -2.31; Al -1.36 -0.42 0.54; Ru -1.38 1.02 -2.07"}}, {"site_under_the_outermost_atoms_Å": 2.1, "the_guest_lies": "beside or over the vacancy, rather than in it", "formation_energy_eV": {"rev-vdW-DF2": 2.94, "RPBE": 3.37, "BEEF-vdW": 3.41, "r²SCAN+rVV10": 3.43, "range": "0.49 eV, 15% of their mean size", "signs": "agree"}, "energy_over_that_at_4.2_Å_eV": {"rev-vdW-DF2": -0.96, "RPBE": -0.86, "BEEF-vdW": -0.85, "r²SCAN+rVV10": -0.91, "range": "0.11 eV, 12% of their mean size", "signs": "agree"}, "in_rev-vdW-DF2": {"move_off_the_site_Å": 2.36, "height_over_the_clean_face's_outermost_atoms_Å": -0.8, "nearest_neighbours_Å": {"Ru": [1.93, 1.95, 1.96], "Al": [2.0, 2.02]}, "bader_charge_e": -1.35, "largest_move_of_a_film_atom_Å": 0.72, "it_and_its_neighbours_Å": "C 0.00 0.00 -0.80; Ru 0.30 1.77 -0.11; Ru 1.45 -1.01 0.03; Ru -0.53 -1.47 -1.97; Al 1.10 0.61 -2.35; Al -1.49 -0.27 0.54"}}, {"site_under_the_outermost_atoms_Å": 4.2, "the_guest_lies": "beside or over the vacancy, rather than in it", "formation_energy_eV": {"rev-vdW-DF2": 3.9, "RPBE": 4.22, "BEEF-vdW": 4.26, "r²SCAN+rVV10": 4.34, "range": "0.44 eV, 11% of their mean size", "signs": "agree"}, "in_rev-vdW-DF2": {"move_off_the_site_Å": 2.19, "height_over_the_clean_face's_outermost_atoms_Å": -3.08, "nearest_neighbours_Å": {"Ru": [1.94, 1.94, 2.01], "Al": [1.94, 1.95]}, "bader_charge_e": -1.39, "largest_move_of_a_film_atom_Å": 0.55, "it_and_its_neighbours_Å": "C 0.00 0.00 -3.08; Ru -0.49 -1.56 -4.12; Al 1.23 0.52 -4.49; Ru 0.37 1.67 -2.17; Al -1.32 -0.40 -1.72; Ru 1.43 -1.01 -2.08"}}], "run_times": ["rev-vdW-DF2 single points on a crystal at several volumes in VASP, 2 runs (2 atoms): 370 to 379 s each on 16 vCPUs (AMD EPYC).", "RPBE single points on a crystal at several volumes in VASP, 2 runs (2 atoms): 29 to 45 s each on 16 vCPUs (AMD EPYC).", "BEEF-vdW single points on a crystal at several volumes in VASP, 2 runs (2 atoms): 378 to 384 s each on 16 vCPUs (AMD EPYC).", "r²SCAN+rVV10 single points on a crystal at several volumes in VASP, 2 runs (2 atoms): 96 to 132 s each on 16 vCPUs (AMD EPYC).", "a search with the learned potential PET-MAD, 4 runs (72 atoms): 50 to 76 s each on 16 vCPUs (AMD EPYC).", "rev-vdW-DF2 relaxation of a slab in VASP, with the learned potential PET-MAD choosing the steps, 9 runs (72 atoms): 670 to 1,630 s each on 16 vCPUs (AMD EPYC, Intel Xeon).", "rev-vdW-DF2 single point on a slab in VASP, with Bader's charges by critic2, 5 runs (72 atoms): 677 to 958 s each on 16 vCPUs (AMD EPYC, Intel Xeon).", "RPBE, BEEF-vdW and r²SCAN+rVV10 single points on a slab in VASP, 4 runs (72 atoms): 2,503 to 4,027 s each on 16 vCPUs (AMD EPYC, Intel Xeon).", "rev-vdW-DF2 test for spin in VASP, 4 runs (72 atoms): 1,628 to 2,730 s each on 16 vCPUs (AMD EPYC, Intel Xeon).", "rev-vdW-DF2 relaxation of a molecule, and its single points in four functionals, in VASP, 2 runs (2 to 5 atoms): 132 to 153 s each on 16 vCPUs (AMD EPYC)."]}